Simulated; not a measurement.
{"formula": "NiTa2O6", "space_group": "P4_2/mnm", "property": "orbital make-up of the electronic states", "method": {"name": "r²SCAN+U (U = 2.4 eV on Ni), with Löwdin's projections of the states", "program": "our DFT code", "known_error": "In our tests on eleven compounds of Cr to Ni, VASP's U, which acts on other orbitals than our DFT code's, gave the d states 1 to 9 points more of the valence edge, in one made the lowest empty state another band's, and moved the d states' centre up by up to 0.4 eV and the anion's p down by up to 0.6 in the five where those were compared, while another choice of orbitals often changes a share by 10 to 60% of itself."}, "notes": ["Our DFT code projects the states on free atoms' orbitals, made orthogonal by Löwdin's method, and our own script averages over energy, so counts and shares are approximate.", "A shell's centre is the mean energy of the middle 80% of its filled states, over all its element's atoms, and its marks are the means around their 10% and 90% points. Its count includes its share of the bonds, so a formally empty shell has one too.", "What a shell has below the lowest energy that is counted, as in the 2s bands of N, O and F, is left out, so its count can be short.", "Energies are from the valence-band top, and states are counted down to −12 eV. A shell may have gaps between its marks, so its centre is a mean and needn't be a level. Weight in a distant band can pull a mark far out, and the centre too.", "The U lowers the filled states of the shell that it acts on and raises the empty ones, so these figures depend on its size.", "The shares of the highest filled and the lowest empty state are means over any states that are degenerate with them. Those within 0.3 eV can differ, since a flatter band nearby can outweigh that state.", "The rest of the states lies in shells that aren't named, such as most elements' outer s, or in no orbital, as between the atoms. Most metals' empty p shells aren't projected on, so their neighbours' counts and shares take in part of that weight.", "These states are calculated without spin–orbit coupling, which would split Ta 5d.", "The remaining notes are on the crystal's structure and ground state.", "In our tests on oxides of divalent Mn or Ni, the gap in r²SCAN with a U was mostly too narrow, by up to 1.8 eV.", "r²SCAN+U can choose the wrong magnetic order, or give one to a crystal that really has none."], "values": {"filled_shells": {"Ni 3d": {"electrons_per_atom": 8.2, "centre_eV": -2.4, "lower_mark_eV": -5.0, "upper_mark_eV": -0.7}, "Ta 5d": {"electrons_per_atom": 2.3, "centre_eV": -4.1, "lower_mark_eV": -5.7, "upper_mark_eV": -1.7}, "O 2p": {"electrons_per_atom": 5.0, "centre_eV": -2.77, "lower_mark_eV": -5.3, "upper_mark_eV": -0.7}}, "shares_within_0.3_eV_of_the_valence_band_top_percent": {"O 2p": 80, "Ni 3d": 17, "Ta 5d": 2, "the rest": 2}, "shares_within_0.3_eV_of_the_conduction_band_bottom_percent": {"Ta 5d": 74, "Ni 3d": 16, "O 2p": 7, "the rest": 3}, "shares_of_the_highest_filled_state_percent": {"O 2p": 97, "Ni 3d": 2}, "shares_of_the_lowest_empty_state_percent": {"Ta 5d": 87, "Ni 3d": 8, "O 2p": 4, "the rest": 1}}, "structure": {"cell": {"a": 4.73, "c": 9.114}, "sites": [["Ni", "2a", 0, 0, 0], ["Ta", "4e", 0, 0, 0.3314], ["O", "4f", 0.31, 0.31, 0], ["O", "8j", 0.2971, 0.2971, 0.3255]], "relaxed_in": "r²SCAN+U (U = 2.4 eV on Ni)", "starting_structure": "a measured one from the Crystallography Open Database"}, "ground_state": {"method": "r²SCAN+U", "program": "our DFT code", "energy_above_hull_meV_per_atom": 0, "magnetic_order": "antiferromagnetic"}, "run_times": {"this_property": ["Our DFT code, r²SCAN+U single point with density of states (36 atoms, 54 k-points, 432-point k-mesh for the density of states, spin-polarised): 3.6 min on 16 vCPUs (AMD EPYC)."]}}